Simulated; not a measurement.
{"formula": "LaCr(AsO4)2", "space_group": "P-3m1", "property": "band gap and magnetic moments under pressure", "method": {"name": "r²SCAN+U (U = 1 eV on Cr), from cells of slightly less and more volume with the shape and atoms relaxed, at 0 K", "program": "dft", "known_error": "In our tests of r²SCAN on nine mostly stiff crystals without moments, the gap's dE/d ln V was on average 1.0 eV from the measured one and its dE/dP 7 meV per GPa, though a soft crystal's error per GPa can be many times that, and those tests say nothing of a magnet's slopes."}, "notes": ["The remaining notes are on the crystal's structure and ground state.", "In our tests on oxides, the gap in r²SCAN with a U missed measured ones by 0.5 eV on average, and was about as often too wide as too narrow.", "r²SCAN+U can choose the wrong magnetic order, or give one to a crystal that really has none."], "caution": "Some of these results are doubtful; see the notes after them.", "values": {"gap_slope_with_pressure_meV_per_GPa": 15.4, "gap_slope_with_log_volume_eV": -1.74, "least_direct_gap_slope_with_log_volume_eV": -1.75, "log_moment_slope_with_log_volume": 0.14, "hydrostatic_bulk_modulus_GPa": 113}, "structure": {"cell": {"a": 5.335, "c": 6.779}, "sites": [["La", "1a", 0, 0, 0], ["Cr", "1b", 0, 0, 0.5], ["As", "2d", "1/3", "2/3", 0.2378], ["O", "2d", "1/3", "2/3", 0.9915], ["O", "6i", 0.1593, 0.8407, 0.3086]], "relaxed_in": "r²SCAN+U (U = 1 eV on Cr)", "starting_structure": "a calculated one from the Alexandria database"}, "ground_state": {"method": "r²SCAN+U", "program": "dft", "energy_above_hull_meV_per_atom": 90, "band_gap_eV": 3.26, "magnetic_order": "antiferromagnetic"}, "notes_on_the_results": {"notes": ["With 2% less and more volume (steps of 0.02 in ln V), and the shape and atoms relaxed, in the same magnetic order, the pressure changes by +2.37 and −2.17 GPa, which is a bulk modulus of 113 GPa. Each 1% of volume changes a by 0.27% and c by 0.47%.", "The r²SCAN+U gap changes by +33 meV when squeezed and by −37 meV when stretched, so dE/d ln V is −1.74 eV and dE/dP is 15.4 meV per GPa.", "The gap stays direct, so the least direct gap has nearly the same slope.", "The integral of the spin density's size, which is 0.26 μB per atom, changes by −0.28% when squeezed and by +0.29% when stretched, so d ln m/d ln V is 0.14.", "A small strain leads to a lower energy, so the structure may be unstable, and these results are for it with its symmetry kept."]}, "run_times": {"this_property": ["r²SCAN+U relaxation in a fixed cell, 7 runs (24 atoms, 135 k-points, spin-polarised): from 30 s (2 steps) to 63 s (6 steps) on 16 vCPUs (AMD EPYC), summing to 4.5 min.", "r²SCAN+U single point with band energies, 3 runs (24 atoms, 135 k-points, bands at 53 k-points, spin-polarised): 17 to 26 s each on 16 vCPUs (AMD EPYC), summing to 68 s.", "Together these used 91 vCPU-minutes."]}}